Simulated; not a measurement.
{"formula": "La4CuNiO8", "space_group": "C2/m", "property": "magnetic ordering temperature, exchange couplings and magnons", "method": {"name": "r²SCAN linear response, with a classical Monte Carlo", "program": "The DFT code and UppASD 6.0.2", "known_error": "On insulators it came within a fifth of the measured ordering temperature for 10 of 16 in our first test, but within a quarter for only 3 of 11 in a second, where it gave 0.5 to 5 times the measured one."}, "notes": ["The spins are turned slightly, with all the electrons free to relax, and the energy is mapped on E = −Σ J e·e over pairs of unit vectors, so a positive J favours parallel spins.", "The magnons are from linear spin-wave theory without anisotropy.", "The response is on a k-mesh of 60 points, with 292 empty bands and a smearing of 0.05 eV.", "The response leaves out the U with which the crystal was relaxed.", "The Curie–Weiss temperature is much rougher than an ordering temperature, and can have the wrong sign where couplings compete.", "A coupling's neighbours are the number of such pairs that an atom of its first site has, on average.", "For Cr, Mn, Fe and Ni, r²SCAN's couplings are about 1.1 to 1.7 times too strong (judging by Alaei et al., arXiv:2504.15764). Classical spins order too low, which partly hides that in the temperature.", "On Cu, r²SCAN's magnons are probably too high, as Sr₂CuO₂Cl₂'s are by over half.", "The remaining notes are on the crystal's structure and ground state.", "In our tests on ten oxides and oxychlorides of divalent Cu, the gap in r²SCAN with a U missed measured ones by 0.4 eV on average, and was from 1.0 too narrow to 0.4 too wide.", "r²SCAN+U can choose the wrong magnetic order, or give one to a crystal that really has none.", "Where Cu is beyond divalent, the gap and the moments can be false: r²SCAN with a U gave both to LaCuO₃, whose films are paramagnetic metals (Wang et al., arXiv:2504.07369, 2025)."], "caution": "Some of these results are doubtful; see the notes after them.", "values": {"neel_temperature_K": 268, "mean_field_temperature_K": 559, "curie_weiss_temperature_K": -343, "model_keeps_the_order": true, "magnon_bandwidth_meV": 506, "fastest_magnon_speed_km_per_s": 89, "slowest_magnon_speed_km_per_s": 0.5, "mean_spins_with_what_they_induce_μB": {"Cu": 0.63, "Ni": 1.76}, "chief_couplings": [{"pair": "Cu–Ni", "distance_Å": 3.84, "neighbours": 2, "spins": "opposed", "J_meV": -30.3}, {"pair": "Cu–Ni", "distance_Å": 5.44, "neighbours": 4, "spins": "parallel", "J_meV": 4.0}, {"pair": "Cu–Ni", "distance_Å": 6.99, "neighbours": 4, "spins": "half opposed", "J_meV": 0.03}, {"pair": "Cu–Cu", "distance_Å": 3.85, "neighbours": 2, "spins": "opposed", "J_meV": -33.4}, {"pair": "Cu–Cu", "distance_Å": 7.69, "neighbours": 4, "spins": "parallel", "J_meV": 1.4}, {"pair": "Ni–Ni", "distance_Å": 3.85, "neighbours": 2, "spins": "opposed", "J_meV": -27.2}]}, "structure": {"cell": {"a": 13.375, "b": 3.851, "c": 7.687, "beta": 106.27}, "sites": [["La", "4i", 0.3591, 0, 0.6819], ["La", "4i", 0.3662, 0, 0.1879], ["Cu", "2a", 0, 0, 0], ["Ni", "2c", 0, 0, 0.5], ["O", "2b", 0, 0.5, 0], ["O", "2d", 0, 0.5, 0.5], ["O", "4i", 0.0075, 0, 0.7577], ["O", "4i", 0.1737, 0, 0.5742], ["O", "4i", 0.1886, 0, 0.1172]], "relaxed_in": "r²SCAN+U (U = 3 eV on Cu and 2.4 eV on Ni)", "starting_structure": "a calculated one from the Alexandria database"}, "ground_state": {"method": "r²SCAN+U", "program": "dft", "energy_above_hull_meV_per_atom": 21, "magnetic_order": "antiferromagnetic"}, "notes_on_the_results": {"notes": ["In this calculation it is an insulator.", "All of one atom's couplings add up to: Cu +154, Ni +134 meV. In such a sum each counts as positive where it favours this order. The model fades them out between 7 and 14 Å, and each sum is of the faded ones, though the chief couplings are given whole. In the model, parallel spins lie 126 meV per spin above this order, with the structure held.", "In the model this order is stable against every small turn, so no spiral, canting or other order lies lower.", "In one direction its order has next to no stiffness, since its layers or chains are hardly coupled or since couplings cancel, and a lone layer or chain of such spins never quite orders. So the Monte Carlo's figure is only an estimate: the temperature at which the order spreads across the finite sample that was simulated, or across one of its layers. Whether and where the real crystal orders would depend on its anisotropy and on quantum fluctuations, which are left out.", "With the same couplings, quantum spins that all had one S would have mean-field and Curie–Weiss temperatures (S + 1)/S times as large as these classical ones. But the model's moments differ in size, and if the real spins do too, no such factor holds."]}, "run_times": {"this_property": ["r²SCAN single point (28 atoms, 45 k-points, spin-polarised, light settings): 53 s on 16 vCPUs (AMD EPYC).", "r²SCAN single point with exchange couplings (28 atoms, 60 k-points, spin-polarised): 13 min on 16 vCPUs (AMD EPYC).", "UppASD, classical Heisenberg Monte Carlo temperature scan with the model's ground state and spin waves (4 spins and 252 couplings per cell, supercells of some thousands of spins): 49 s on 16 vCPUs (AMD EPYC).", "Together these used 3.9 vCPU-hours."]}}